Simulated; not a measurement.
{"material": "amorphous Y₀.₈Si₀.₂O₁.₆ on GaN", "family": "amorphous insulators on GaN and silicon carbide", "design": {"channel": "GaN", "host": "Y", "guest": "Si", "share": 0.2, "nitrogen": 0}, "what": "one cell of amorphous Y₀.₈Si₀.₂O₁.₆", "formula": "Y32O64Si8", "method": "Quenched from the melt with the learned potential PET-MAD, which also gave the vibrations, and relaxed with its cell in r²SCAN (our DFT code). The gap with vibrations is from one snapshot, so its difference from the gap at rest is noisy. A gap is at Γ. It passes over one filled level for every 20 anions, and up to as many empty ones that are spread over fewer than ten atoms. The optical permittivity is from r²SCAN in VASP.", "check_against_measurements": {"summary": "Barriers for holes were compared with 18 photoemission values from three groups, mostly of simple oxides on GaN. A change of insulator within one group's values was 0.63 eV off, against 1.03 eV for predicting no change, but among the metal oxides alone it was hardly better than predicting no change. Barriers for electrons failed the same check (1.6 eV off, no better than no change), and oxynitrides, the interface's own dipole and the other properties are unchecked.", "properties": {"barrier for holes": {"bar": "missed, with an error in a change of 0.63 eV, where 0.5 was allowed and predicting no change gives 1.03", "least_change_taken_as_resolved": "0.65 eV"}}, "failed": {"barrier for electrons": "an error in a change of 1.63 eV, against a bar of 0.50 and 1.60 for predicting no change"}}, "known_limit": "Against 12 measured cases on GaN and SiC, ten of this method's conduction edges were within about 0.8 eV, as often high as low. MgO's was about 3 eV too low, and that of an oxide of Al and Ti 1.5 eV too high. So a change in the barrier for electrons between insulators was no better than predicting none.", "caveats": ["By our own rule, a cell is partly crystallised if its cations' strongest Bragg peak is over half a perfect crystal's. Glassy ones have 0.15 to 0.4 of it, and some lie between.", "The hybrid's gaps of these glasses can miss those of real films by about 2 eV either way. Silica's is 9.9 eV against a measured 8.9 (Afanas'ev and Stesmans, 2000), and MgO's barriers on GaN are 2.3 eV for holes and 0.1 for electrons, against a measured 1.2 and 2.8 (Supardan and colleagues, 2019)."], "quench_ps": 13.8, "partly_crystallised": false, "density_g_cm3": 4.826, "optical_permittivity_zz": 3.661, "gap_ev": {"r2scan": 4.697, "hse06": 5.692, "dielectric_dependent_pbe0": 6.645, "dielectric_dependent_pbe0_with_vibrations": 6.556}, "cations": {"Si": {"anions_around": 4.0, "median_bond_angstrom": 1.629}, "Y": {"anions_around": 6.906, "median_bond_angstrom": 2.324}}, "largest_force_left_ev_angstrom": 0.031, "structure_from_learned_potential": {"lattice_angstrom": [[11.345, 0.0, 0.0], [0.0, 11.345, 0.0], [0.0, 0.0, 11.345]], "sites_fractional": [["O", 0.4636, 0.5067, 0.6046], ["Y", 0.1383, 0.7028, 0.4436], ["Y", 0.4435, 0.1285, 0.6034], ["Y", 0.849, 0.5937, 0.7823], ["O", 0.5652, 0.0442, 0.4591], ["O", 0.6972, 0.6507, 0.6584], ["O", 0.7091, 0.9495, 0.1977], ["Y", 0.8397, 0.974, 0.8332], ["Si", 0.5179, 0.5983, 0.2307], ["Y", 0.0824, 0.1404, 0.6914], ["O", 0.5275, 0.3607, 0.0475], ["O", 0.8608, 0.7582, 0.1932], ["Y", 0.651, 0.423, 0.6479], ["Y", 0.1384, 0.191, 0.1083], ["O", 0.2063, 0.329, 0.2416], ["O", 0.6099, 0.2613, 0.5569], ["O", 0.4277, 0.5926, 0.1193], ["O", 0.5648, 0.2158, 0.2367], ["Y", 0.6024, 0.5273, 0.9717], ["O", 0.2095, 0.5109, 0.7213], ["Y", 0.8061, 0.6157, 0.3056], ["Si", 0.3342, 0.8395, 0.5667], ["O", 0.4689, 0.7816, 0.5934], ["O", 0.7402, 0.9171, 0.6596], ["O", 0.3286, 0.9725, 0.6148], ["Y", 0.6288, 0.3294, 0.3753], ["O", 0.2404, 0.0911, 0.2539], ["Y", 0.8471, 0.7816, 0.5725], ["O", 0.6466, 0.6149, 0.165], ["Y", 0.1561, 0.4249, 0.8939], ["O", 0.343, 0.8501, 0.0605], ["O", 0.3567, 0.4846, 0.9108], ["Y", 0.6593, 0.2201, 0.0686], ["O", 0.2362, 0.9835, 0.9099], ["O", 0.5794, 0.0821, 0.7404], ["O", 0.7864, 0.14, 0.942], ["O", 0.3483, 0.2583, 0.7114], ["Y", 0.8706, 0.2772, 0.8416], ["O", 0.7694, 0.6523, 0.9537], ["O", 0.813, 0.3175, 0.204], ["O", 0.0218, 0.5777, 0.8835], ["Y", 0.0957, 0.7193, 0.7544], ["Y", 0.5993, 0.8042, 0.7415], ["O", 0.0335, 0.9975, 0.8349], ["Y", 0.2644, 0.6685, 0.0504], ["O", 0.7797, 0.3955, 0.9947], ["Si", 0.011, 0.9514, 0.4546], ["O", 0.8676, 0.8844, 0.01], ["O", 0.5206, 0.1267, 0.9623], ["Si", 0.554, 0.027, 0.8687], ["O", 0.8817, 0.1351, 0.6984], ["O", 0.9731, 0.5994, 0.3902], ["Y", 0.2905, 0.3967, 0.5779], ["O", 0.653, 0.9261, 0.9024], ["O", 0.1836, 0.695, 0.2335], ["O", 0.0349, 0.8435, 0.548], ["O", 0.995, 0.3226, 0.0488], ["O", 0.843, 0.415, 0.6948], ["O", 0.9193, 0.5201, 0.1516], ["Y", 0.3788, 0.6051, 0.7591], ["O", 0.2917, 0.8316, 0.4296], ["O", 0.981, 0.6224, 0.629], ["O", 0.4991, 0.4734, 0.3], ["O", 0.2927, 0.7541, 0.8606], ["O", 0.8666, 0.9633, 0.4472], ["Y", 0.1004, 0.4971, 0.2583], ["Y", 0.4271, 0.1169, 0.3122], ["Y", 0.566, 0.6319, 0.4907], ["Y", 0.6977, 0.811, 0.062], ["O", 0.5034, 0.7062, 0.3217], ["O", 0.2741, 0.2751, 0.0012], ["Si", 0.8944, 0.251, 0.3106], ["Y", 0.434, 0.2965, 0.8782], ["O", 0.2477, 0.7374, 0.6249], ["Si", 0.1009, 0.9456, 0.949], ["O", 0.1171, 0.2976, 0.5702], ["Y", 0.3558, 0.4015, 0.1298], ["O", 0.0585, 0.2746, 0.8204], ["O", 0.0982, 0.8016, 0.963], ["O", 0.0734, 0.0698, 0.5021], ["Si", 0.882, 0.3945, 0.0944], ["Y", 0.9076, 0.9523, 0.1961], ["O", 0.7179, 0.7464, 0.4262], ["Y", 0.6036, 0.8917, 0.346], ["O", 0.7961, 0.2159, 0.4056], ["O", 0.9741, 0.1479, 0.2535], ["O", 0.703, 0.4928, 0.4461], ["O", 0.1831, 0.5024, 0.0803], ["O", 0.4417, 0.941, 0.2631], ["O", 0.9862, 0.3487, 0.3616], ["Y", 0.7412, 0.0926, 0.5602], ["O", 0.0737, 0.0052, 0.0757], ["O", 0.0599, 0.9036, 0.3278], ["O", 0.1793, 0.508, 0.4489], ["Y", 0.9953, 0.4532, 0.5412], ["Y", 0.1552, 0.2124, 0.3941], ["Si", 0.3333, 0.8794, 0.9213], ["O", 0.3451, 0.2281, 0.4573], ["O", 0.596, 0.3995, 0.8225], ["O", 0.9059, 0.7829, 0.7737], ["Y", 0.9445, 0.6958, 0.0282], ["O", 0.4463, 0.9291, 0.8491], ["O", 0.5344, 0.6724, 0.8619], ["Y", 0.2574, 0.8933, 0.2446]]}, "structure_after_r2scan": {"lattice_angstrom": [[10.959, 0.442, 0.079], [0.442, 11.184, 0.049], [0.079, 0.049, 11.511]], "sites_fractional": [["O", 0.4519, 0.5181, 0.5851], ["Y", 0.1435, 0.7023, 0.4348], ["Y", 0.4571, 0.1222, 0.6043], ["Y", 0.8523, 0.5794, 0.792], ["O", 0.5788, 0.0616, 0.4477], ["O", 0.6986, 0.6401, 0.6612], ["O", 0.7387, 0.0317, 0.1898], ["Y", 0.8413, 0.9765, 0.8259], ["Si", 0.5089, 0.5696, 0.2289], ["Y", 0.1283, 0.1403, 0.6779], ["O", 0.544, 0.3434, 0.0157], ["O", 0.7971, 0.784, 0.2052], ["Y", 0.6532, 0.4417, 0.6359], ["Y", 0.1632, 0.1736, 0.0936], ["O", 0.2159, 0.3033, 0.2346], ["O", 0.6138, 0.2606, 0.5739], ["O", 0.4333, 0.569, 0.1083], ["O", 0.5316, 0.2412, 0.228], ["Y", 0.5951, 0.534, 0.9731], ["O", 0.2083, 0.5052, 0.716], ["Y", 0.7864, 0.6131, 0.3068], ["Si", 0.3322, 0.8478, 0.5861], ["O", 0.4689, 0.7924, 0.6299], ["O", 0.7293, 0.9451, 0.6503], ["O", 0.3048, 0.9878, 0.6214], ["Y", 0.5944, 0.3274, 0.3864], ["O", 0.2611, 0.0509, 0.2466], ["Y", 0.8361, 0.7746, 0.5774], ["O", 0.6492, 0.5462, 0.181], ["Y", 0.1571, 0.4221, 0.8969], ["O", 0.3772, 0.8193, 0.06], ["O", 0.3401, 0.4931, 0.9105], ["Y", 0.6717, 0.1995, 0.0812], ["O", 0.2323, 0.981, 0.9607], ["O", 0.5351, 0.1285, 0.7913], ["O", 0.7793, 0.1484, 0.9264], ["O", 0.3334, 0.2508, 0.6989], ["Y", 0.8881, 0.2698, 0.8358], ["O", 0.7397, 0.6706, 0.9396], ["O", 0.8228, 0.3172, 0.1764], ["O", 0.0249, 0.6006, 0.8945], ["Y", 0.0816, 0.7343, 0.7502], ["Y", 0.6159, 0.7842, 0.7737], ["O", 0.0493, 0.9274, 0.8333], ["Y", 0.2554, 0.6541, 0.0458], ["O", 0.8067, 0.4263, 0.9648], ["Si", 0.01, 0.9457, 0.4526], ["O", 0.851, 0.8945, 0.0133], ["O", 0.5309, 0.0695, 0.023], ["Si", 0.5362, 0.0281, 0.8898], ["O", 0.9055, 0.1265, 0.7004], ["O", 0.9632, 0.613, 0.3908], ["Y", 0.2912, 0.3968, 0.57], ["O", 0.6548, 0.931, 0.889], ["O", 0.2128, 0.6794, 0.2494], ["O", 0.025, 0.8401, 0.5521], ["O", 0.0148, 0.3279, 0.0373], ["O", 0.8491, 0.407, 0.69], ["O", 0.9181, 0.5279, 0.1488], ["Y", 0.3762, 0.6032, 0.7556], ["O", 0.3303, 0.8242, 0.4454], ["O", 0.974, 0.6187, 0.6364], ["O", 0.4577, 0.4609, 0.3047], ["O", 0.2628, 0.7644, 0.8696], ["O", 0.8608, 0.9675, 0.4329], ["Y", 0.1062, 0.49, 0.2581], ["Y", 0.4408, 0.1012, 0.3017], ["Y", 0.5335, 0.6631, 0.4843], ["Y", 0.6584, 0.8893, 0.0829], ["O", 0.4887, 0.6927, 0.2994], ["O", 0.2926, 0.2666, 0.9897], ["Si", 0.8939, 0.258, 0.2954], ["Y", 0.4415, 0.3064, 0.8568], ["O", 0.243, 0.7453, 0.6307], ["Si", 0.0919, 0.9365, 0.9667], ["O", 0.1182, 0.291, 0.5549], ["Y", 0.3754, 0.3744, 0.1294], ["O", 0.0824, 0.2603, 0.8165], ["O", 0.0862, 0.8145, 0.047], ["O", 0.0666, 0.0646, 0.4971], ["Si", 0.8921, 0.4052, 0.079], ["Y", 0.9318, 0.96, 0.184], ["O", 0.7025, 0.7497, 0.4366], ["Y", 0.6821, 0.9225, 0.3503], ["O", 0.7864, 0.2292, 0.3855], ["O", 0.9897, 0.1469, 0.2568], ["O", 0.6762, 0.4977, 0.4399], ["O", 0.186, 0.4907, 0.0881], ["O", 0.5194, 0.9238, 0.2424], ["O", 0.9791, 0.3555, 0.3512], ["Y", 0.7707, 0.1122, 0.5589], ["O", 0.0261, 0.0478, 0.0391], ["O", 0.0666, 0.8858, 0.3337], ["O", 0.174, 0.5039, 0.4455], ["Y", 0.9912, 0.4566, 0.5338], ["Y", 0.1587, 0.1964, 0.3837], ["Si", 0.3355, 0.8682, 0.9328], ["O", 0.3581, 0.2157, 0.4508], ["O", 0.5637, 0.4453, 0.7997], ["O", 0.8711, 0.7803, 0.7712], ["Y", 0.9072, 0.7071, 0.0317], ["O", 0.4349, 0.9328, 0.8532], ["O", 0.5012, 0.6831, 0.874], ["Y", 0.3311, 0.8455, 0.2513]]}, "run_times": ["r²SCAN and HSE06 on the channel's crystal in our DFT code (4 atoms): 11 s on 16 vCPUs (Intel Xeon).", "melt, quench and vibrations of the glass with PET-MAD, 6 runs (104 atoms): 2,905 to 3,006 s each on 4 vCPUs (AMD EPYC).", "r²SCAN relaxation of the glass in our DFT code, 6 runs (104 atoms): 149 to 583 s each on 16 vCPUs (AMD EPYC, Intel Xeon).", "levels of the glass in our DFT code, once with HSE06 and twice with dielectric-dependent PBE0, 6 runs (104 atoms): 224 to 432 s each on 16 vCPUs (AMD EPYC, Intel Xeon).", "melt and quench of the insulator on the channel with PET-MAD, 10 runs (281 atoms): 1,035 to 2,093 s each on 16 vCPUs (AMD EPYC).", "r²SCAN relaxation of the stack in our DFT code, 10 runs (371 atoms): 319 to 1,442 s each on 16 vCPUs (AMD EPYC, Intel Xeon)."]}